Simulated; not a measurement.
{"formula": "Na2GeS3", "space_group": "P2_1/c", "property": "orbital make-up of the electronic states", "method": {"name": "r²SCAN, with Löwdin's projections of the states", "program": "our DFT code", "known_error": "In our tests on 61 crystals, our DFT code and VASP agreed within 0.05 eV on a centre and 1 point on a share nine times in ten, but another choice of orbitals often changes a share by 10 to 60% of itself, and typically moves a centre by 0.1 eV, or by 0.3 for an early metal's d and 0.7 for a metal's p."}, "notes": ["Our DFT code projects the states on free atoms' orbitals, made orthogonal by Löwdin's method, and our own script averages over energy, so counts and shares are approximate.", "A shell's centre is the mean energy of the middle 80% of its filled states, over all its element's atoms, and its marks are the means around their 10% and 90% points. Its count includes its share of the bonds, so a formally empty shell has one too.", "Energies are from the valence-band top, and states are counted down to −17 eV. A shell may have gaps between its marks, so its centre is a mean and needn't be a level. Weight in a distant band can pull a mark far out, and the centre too.", "The shares of the highest filled and the lowest empty state are means over any states that are degenerate with them. Those within 0.3 eV can differ, since a flatter band nearby can outweigh that state.", "The rest of the states lies in shells that aren't named, such as most elements' outer s, or in no orbital, as between the atoms. At the lowest empty state it is so large that the named shells are a poor description. Most metals' empty p shells aren't projected on, so their neighbours' counts and shares take in part of that weight.", "The remaining notes are on the crystal's structure and ground state.", "The gap in r²SCAN is typically 20 to 30% too narrow, by our tests."], "caution": "The crystal's structure or ground state is in some doubt; see the notes after the results.", "structure": {"cell": {"a": 6.878, "b": 15.345, "c": 5.821, "beta": 113.61}, "sites": [["Na", "4e", 0.0499, 0.1671, 0.0155], ["Na", "4e", 0.2804, 0.5312, 0.1645], ["Ge", "4e", 0.4503, 0.1708, 0.6468], ["S", "4e", 0.115, 0.1435, 0.5485], ["S", "4e", 0.326, 0.5671, 0.6717], ["S", "4e", 0.4805, 0.6925, 0.1996]], "relaxed_in": "r²SCAN", "starting_structure": "a calculated one from the Materials Project"}, "values": {"filled_shells": {"Ge 4s": {"electrons_per_atom": 1.2, "centre_eV": -9.71, "lower_mark_eV": -14.0, "upper_mark_eV": -5.8}, "Ge 4p": {"electrons_per_atom": 2.2, "centre_eV": null, "lower_mark_eV": null, "upper_mark_eV": -2.4}, "S 3p": {"electrons_per_atom": 4.8, "centre_eV": -1.64, "lower_mark_eV": -4.5, "upper_mark_eV": -0.4}}, "shares_within_0.3_eV_of_the_valence_band_top_percent": {"S 3p": 98, "the rest": 2}, "shares_within_0.3_eV_of_the_conduction_band_bottom_percent": {"S 3p": 46, "Ge 4s": 29, "Ge 4p": 6, "the rest": 19}, "shares_of_the_highest_filled_state_percent": {"S 3p": 98, "the rest": 2}, "shares_of_the_lowest_empty_state_percent": {"S 3p": 32, "Ge 4s": 21, "the rest": 47}}, "ground_state": {"method": "r²SCAN", "program": "our DFT code", "energy_above_hull_meV_per_atom": 0, "magnetic_order": "none"}, "notes_on_the_results": {"notes": ["Part of Ge 4p lies far down, among the s bands, which pull its lower mark down to −12.1 eV, and can pull its centre too, which comes out at −5.90 eV, so neither is given as a value.", "The remaining notes are on the crystal's structure and ground state.", "Learned potentials relaxed some other structures of this formula and put them higher, and DFT didn't calculate them, so one may still be lower."]}, "run_times": {"this_property": ["Our DFT code, r²SCAN single point with density of states (24 atoms, 60 k-points, 396-point k-mesh for the density of states): 65 s on 16 vCPUs (AMD EPYC)."]}}